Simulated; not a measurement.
{"formula": "Ag25Bi3O18", "space_group": "P-3", "property": "orbital make-up of the electronic states", "method": {"name": "r²SCAN, with Löwdin's projections of the states", "program": "our DFT code", "known_error": "In our tests on 61 crystals, our DFT code and VASP agreed within 0.05 eV on a centre and 1 point on a share nine times in ten, but another choice of orbitals often changes a share by 10 to 60% of itself, and typically moves a centre by 0.1 eV, or by 0.3 for an early metal's d and 0.7 for a metal's p."}, "notes": ["Our DFT code projects the states on free atoms' orbitals, made orthogonal by Löwdin's method, and our own script averages over energy, so counts and shares are approximate.", "A shell's centre is the mean energy of the middle 80% of its filled states, over all its element's atoms, and its marks are the means around their 10% and 90% points. Its count includes its share of the bonds, so a formally empty shell has one too.", "What a shell has below the lowest energy that is counted, as in the 2s bands of N, O and F, is left out, so its count can be short.", "Energies are from the valence-band top, and states are counted down to −12 eV, or −17 for Bi 6s. A shell may have gaps between its marks, so its centre is a mean and needn't be a level. Weight in a distant band can pull a mark far out, and the centre too.", "The shares of the highest filled and the lowest empty state are means over any states that are degenerate with them. Those within 0.3 eV can differ, since a flatter band nearby can outweigh that state.", "The rest of the states lies in shells that aren't named, such as most elements' outer s, or in no orbital, as between the atoms. Most metals' empty p shells aren't projected on, so their neighbours' counts and shares take in part of that weight.", "These states are calculated without spin–orbit coupling, which would split Bi 6p.", "The remaining notes are on the crystal's structure and ground state.", "r²SCAN puts Cu's and Ag's filled d levels too high, so such a compound's gap is typically 0.8 to 1.5 eV too narrow, and can close."], "caution": "The crystal's structure or ground state is in some doubt; see the notes after the results.", "structure": {"cell": {"a": 11.59, "c": 6.276}, "sites": [["Ag", "1a", 0, 0, 0], ["Ag", "3e", 0.5, 0, 0], ["Ag", "3f", 0.5, 0, 0.5], ["Ag", "6g", 0.0186, 0.2676, 0.1551], ["Ag", "6g", 0.0501, 0.7439, 0.3382], ["Ag", "6g", 0.234, 0.4831, 0.7465], ["Bi", "1b", 0, 0, 0.5], ["Bi", "2d", "1/3", "2/3", 0.2315], ["O", "6g", 0.0756, 0.1715, 0.7032], ["O", "6g", 0.1564, 0.4646, 0.0556], ["O", "6g", 0.1835, 0.6742, 0.4451]], "relaxed_in": "r²SCAN", "starting_structure": "a measured one from the Crystallography Open Database"}, "values": {"filled_shells": {"Ag 4d": {"electrons_per_atom": 9.7, "centre_eV": -3.16, "lower_mark_eV": -4.8, "upper_mark_eV": -1.5}, "Bi 6s": {"electrons_per_atom": 1.5, "centre_eV": -8.88, "lower_mark_eV": -10.0, "upper_mark_eV": -1.8}, "Bi 6p": {"electrons_per_atom": 1.3, "centre_eV": -4.53, "lower_mark_eV": -6.1, "upper_mark_eV": -1.3}, "O 2p": {"electrons_per_atom": 5.0, "centre_eV": -3.39, "lower_mark_eV": -5.8, "upper_mark_eV": -0.6}}, "shares_within_0.3_eV_of_the_valence_band_top_percent": {"O 2p": 44, "Ag 4d": 43, "Bi 6s": 1, "Bi 6p": 1, "the rest": 10}, "shares_within_0.3_eV_of_the_conduction_band_bottom_percent": {"O 2p": 43, "Ag 4d": 15, "Bi 6s": 12, "Bi 6p": 1, "the rest": 29}, "shares_of_the_highest_filled_state_percent": {"Ag 4d": 46, "O 2p": 41, "Bi 6p": 1, "the rest": 10}, "shares_of_the_lowest_empty_state_percent": {"O 2p": 39, "Ag 4d": 18, "Bi 6s": 10, "Bi 6p": 1, "the rest": 33}}, "ground_state": {"method": "r²SCAN", "program": "our DFT code", "energy_above_hull_meV_per_atom": 0, "magnetic_order": "none"}, "notes_on_the_results": {"notes": ["The remaining notes are on the crystal's structure and ground state.", "The ground state's band edges weren't searched for again with spin–orbit coupling, so its gap with that may be too wide."]}, "run_times": {"this_property": ["Our DFT code, r²SCAN single point with density of states (46 atoms, 45 k-points, 324-point k-mesh for the density of states): 2.8 min on 16 vCPUs (AMD EPYC)."]}}